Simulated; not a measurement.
{"formula": "BaHf2O5", "space_group": "C2/m", "property": "point defect", "of": {"defect": "Cl on O's site", "site": ["O", "4i", 0.297, 0, 0.6213]}, "method": {"name": "HSE06 supercell at one k-point, with the atoms held where r²SCAN left them after a search in PBEsol, and corrected for its size", "program": "VASP 6.6.1, with our DFT code for the band gap and the permittivities, and pydefect 0.10.1 for the correction"}, "notes": ["VASP then ran HSE06 on four of the defect's structures and on the perfect cell, with the atoms held. Those are the states that were stable in r²SCAN or might become so, and the hybrid hasn't tested any other charge. The valence-band top is the perfect cell's highest level, moved by r²SCAN's step from its k-point to the true top, and the gap of 5.1 eV is HSE06's by our DFT code. These values leave out spin–orbit coupling, which hardly changes the ground state's gap.", "Only the nearest neighbours are listed, so longer bonds may be left out.", "The remaining notes are on the crystal's structure and ground state.", "The gap in r²SCAN is typically 20 to 30% too narrow, by our tests."], "caution": "Some of these results are doubtful; see the notes after them.", "values": {"host_band_gap_eV": 5.11, "stable_charges": [1, -1], "further_charges_may_be_stable": true, "transition_levels": [{"charges": "+1/-1", "above_valence_band_eV": 4.74, "below_conduction_band_eV": 0.37}]}, "structure": {"cell": {"a": 18.239, "b": 4.098, "c": 9.808, "beta": 102.3}, "sites": [["Ba", "2a", 0, 0, 0], ["Ba", "4i", 0.1484, 0, 0.4995], ["Hf", "4i", 0.2919, 0, 0.1292], ["Hf", "4i", 0.3421, 0, 0.8177], ["Hf", "4i", 0.462, 0, 0.2918], ["O", "2d", 0, 0.5, 0.5], ["O", "4i", 0.0379, 0, 0.7226], ["O", "4i", 0.1765, 0, 0.1612], ["O", "4i", 0.2371, 0, 0.8993], ["O", "4i", 0.297, 0, 0.6213], ["O", "4i", 0.3501, 0, 0.3193], ["O", "4i", 0.3872, 0, 0.0605], ["O", "4i", 0.4489, 0, 0.8077]], "relaxed_in": "r²SCAN", "starting_structure": "a guess, made by putting other elements into another crystal's structure, and relaxing or resizing it with learned potentials"}, "ground_state": {"method": "r²SCAN", "program": "our DFT code", "energy_above_hull_meV_per_atom": 93, "magnetic_order": "none"}, "notes_on_the_results": {"notes": ["Charges from +1 to −1 were calculated, in a supercell of 72 atoms whose images lie 9.8 Å apart. There, at one mean-value k-point, away from Γ, VASP relaxed eleven defect structures with PBEsol, and then, with r²SCAN, the best at each charge that the defect held. A relaxation stops, often at its first step in the second functional, once it is predicted to gain under 4 meV more in the first or 8 meV in the second, and that gain is counted. One that runs out of steps may have up to 50 meV left. The size correction (after Kumagai and Oba) uses a static permittivity of 19 to 35 by axis. Of three sites it is on the one that is lowest at a charge of +1, by 1.75 and 3.11 eV in PBEsol. Its other charges were started only there, and on another site its levels may differ. Of the eight sites that O has, only three were calculated.", "As the Fermi level rises through the gap, the defect's charge goes from +1 to −1. (+1/−1) lies 4.74 eV above the valence-band top and 0.37 eV below the conduction-band bottom. It takes more than one electron at once, but there the charge 0 lies 0.05 eV higher, so near that a negative U isn't shown.", "Counting from the valence-band top, the study from r²SCAN's energies, in the same gap, has (+1/0) at 4.82 eV. That study's energy at a charge of 0 isn't plain r²SCAN's, whose self-interaction tends to spread a carrier. The trapped electron's energy is taken from its orbital, as calculated in the same structure without that carrier. Not all of that study's levels are settled.", "At a charge of +1, it has 1 Hf at 2.49 Å and 3 Ba at 3.00 Å, where O had 1 Hf at 1.93 Å and 3 Ba at 2.66 to 2.72 Å, and lies 0.3 Å off the site. At a charge of −1, it has 1 Hf at 2.52 Å and 3 Ba at 3.04 Å, where O had 1 Hf at 1.93 Å and 3 Ba at 2.66 to 2.72 Å, and lies 0.3 Å off the site.", "At a charge of −1 the extra electrons spread widely from each of the search's usual starting structures that settled in PBEsol, whose conduction band lies too low. So three distorted starting structures were relaxed again at a k-point where that band lies 0.23 eV higher. None gave a settled structure with those electrons localised in the gap. A DX centre isn't ruled out.", "HSE06 often makes so wide a gap too narrow, by a few tenths of an eV or, in the widest, by over 2 eV, so levels may lie further from one edge or both than is given, and one just inside the true gap may be missed."], "on_the_method": {"known_error": "Twenty donors' levels were 0.13 eV from measured ones on average, but the eight deeper than 0.1 eV were 0.3 off and the worst 1.2."}}, "run_times": {"this_property": ["Our DFT code, r²SCAN single point (24 atoms, 24 k-points): 13 s on 4 vCPUs (AMD EPYC).", "Our DFT code, HSE06 single point with band energies (24 atoms, 25 k-points, bands at 2 k-points): 3.7 min on 16 vCPUs (Intel Xeon).", "Our DFT code, r²SCAN single point with band energies (24 atoms, 60 k-points, bands at 4 k-points): 11 s on 16 vCPUs (AMD EPYC).", "Our DFT code, r²SCAN DFPT Γ-point phonons, permittivity and Born charges with their ground state (24 atoms, 24 k-points, further k-points of its own for the field's response): 95 s on 16 vCPUs (AMD EPYC).", "pydefect, finite-size charge corrections, 16 runs: 2 to 4 s each on 4 vCPUs (AMD EPYC), summing to 48 s.", "Its runs, timed or not, include those on the perfect crystal, and the semilocal search for the defect's structures."]}}